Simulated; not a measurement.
{"material": "amorphous AlSmO₃ on Si", "family": "amorphous insulators on silicon, germanium and other cubic channels", "design": {"channel": "Si", "host": "Al", "guest": "Sm", "share": 0.5, "nitrogen": 0}, "what": "one periodic stack of amorphous AlSmO₃ and Si(001), with two interfaces", "formula": "Al24Sm24O88Si88", "method": "A stack is periodic, with two abrupt interfaces on Si(001), and has no native oxide, interlayer, hydrogen or fixed charge. The insulator has just enough extra anions to take the electrons of the faces' cut bonds. The insulator was melted and quenched between the faces by the learned potential PET-MAD, with every mass set to 25 u, under restraints that keep the channel whole, its back bonds free of anions, the anions apart and the film unpolarised. Then r²SCAN relaxed it for up to about eight steps at one k-point, with the channel's inner planes held, and lined up the two sides by the potentials at their atoms. The insulator's edges are medians over 6 cells of the glass alone, which PET-MAD quenched and r²SCAN relaxed. They are from PBE0 with 1/ε∞ of exact exchange, in one snapshot of PET-MAD's zero-point and 300 K vibrations. The channel's edges are HSE06's at r²SCAN's lattice, with the valence edge raised as spin–orbit coupling raises r²SCAN's. The code is our DFT code, but for the channel's lattice and spin–orbit shift and the glass's ε∞, which are VASP's.", "check_against_measurements": {"summary": "This method failed its check, against internal photoemission from one group on 12 channels and photoemission from seven groups on silicon. Between channels, a change in the insulator's conduction edge over the channel's valence edge was 0.68 eV off (root mean square), where 0.5 was allowed and predicting no change gives 0.70. A change of insulator was 0.69 eV off for electrons, against 0.64, and 0.87 for holes, against 0.92. Without silica, both were about twice as far off as predicting no change. Against internal photoemission, the conduction edges of insulators other than silica lay 0.5 eV too low on silicon, on average, and 0.5 eV too high on germanium. Barriers for holes were 0.7 eV too high on average, and Al₂O₃'s and HfO₂'s on silicon 0.9 to 2.3 eV too high. Nine of the alloy channels weren't compared, SiGe among them. The channel's gap, which the barrier for electrons subtracts, is unchecked, as are the density, the permittivity and the bonds.", "properties": {}}, "known_limit": "Where our DFT code holds a lanthanide's 4f shell in the core, it uses pslibrary's PAW files with an added f projector. That projector was set by agreement with VASP, so a repeat in VASP isn't wholly independent.", "caveats": ["The potential feels no long-range field, and it sets where the ions near the interface end up, and so the interface's dipole. Melting eight pairs again in r²SCAN moved their mean barriers by up to 0.7 eV, and the standard errors leave that out.", "A stack has a gap if r²SCAN gives it over 0.3 eV at its one k-point. The others are averaged in, and the mean is unsound if they are the majority.", "The learned potential treated Sm as Y. DFT has Sm with its 4f shell in the core, so the edges leave out any 4f levels.", "By our own rule, a cell is partly crystallised if its cations' strongest Bragg peak is over half a perfect crystal's. Glassy ones have 0.15 to 0.4 of it, and some lie between.", "The hybrid's gaps of these glasses can miss those of real films by about 2 eV either way. Silica's is 9.9 eV against a measured 8.9 (Afanas'ev and Stesmans, 2000)."], "against_photoemission": "This very pair wasn't compared. In the check's Al₂O₃ on Si, the insulator's conduction edge over the channel's valence edge is 1.37 eV below the median of 4 series of measurements (whose values span 0.6 eV), and the barrier for holes is 1.87 eV above the median of 6 series of measurements (whose values span 1.0 eV). In the check's Al₂Hf₂O₇ on Si, the insulator's conduction edge over the channel's valence edge is 0.76 eV below one group's measured value, and the barrier for holes is 1.77 eV above one group's measured value. In the check's AlLaO₃ on Si, the insulator's conduction edge over the channel's valence edge is within 0.1 eV of one group's measured value, and the barrier for holes is 0.36 eV above what follows from that group's gap of the insulator. This design may miss by another amount.", "this_stack": {"electron_barrier_ev": 2.321, "hole_barrier_ev": 2.789, "r2scan_gap_at_one_k_point_ev": 1.186}, "mean_of_all_stacks": {"electron_barrier_ev": 2.06, "hole_barrier_ev": 3.05, "percent_with_a_gap": 90.0}, "partly_crystallised": false, "strongest_bragg_peak_of_the_cations": 0.239, "mean_atom_of_the_channel_faces": {"bonds_to_insulator_anions": 2.0, "bonds_to_insulator_cations": 0.0, "bonds_along_the_face": 0.0, "share_with_under_four_bonds": 0.0}, "largest_force_left_ev_angstrom": 0.078, "quench_ps": 13.8, "structure_from_learned_potential": {"lattice_angstrom": [[10.88, 0.0, 0.0], [0.0, 10.88, 0.0], [0.0, 0.0, 31.09]], "sites_fractional": [["Si", 0.0196, 0.03, 0.4402], ["Si", 0.2331, 0.2259, 0.4362], ["Si", 0.9924, 0.4692, 0.4406], ["Si", 0.2837, 0.7645, 0.4416], ["Si", 0.4879, 0.9727, 0.4372], ["Si", 0.7777, 0.2679, 0.4346], ["Si", 0.5223, 0.5139, 0.4419], ["Si", 0.7256, 0.7259, 0.4373], ["Si", 0.1277, 0.37, 0.3928], ["Si", 0.3768, 0.1168, 0.3945], ["Si", 0.1275, 0.8728, 0.4005], ["Si", 0.3816, 0.6217, 0.3956], ["Si", 0.627, 0.3753, 0.3953], ["Si", 0.881, 0.1237, 0.3918], ["Si", 0.6245, 0.8675, 0.3923], ["Si", 0.8798, 0.6193, 0.3983], ["Si", 0.0013, 0.251, 0.3483], ["Si", 0.2471, 0.9952, 0.3514], ["Si", 0.0014, 0.7502, 0.3538], ["Si", 0.252, 0.5008, 0.3511], ["Si", 0.5, 0.2491, 0.3516], ["Si", 0.7497, 0.9987, 0.3503], ["Si", 0.498, 0.7465, 0.349], ["Si", 0.7522, 0.5012, 0.3511], ["Si", 0.125, 0.125, 0.3062], ["Si", 0.375, 0.375, 0.3062], ["Si", 0.125, 0.625, 0.3062], ["Si", 0.375, 0.875, 0.3062], ["Si", 0.625, 0.125, 0.3062], ["Si", 0.875, 0.375, 0.3062], ["Si", 0.625, 0.625, 0.3062], ["Si", 0.875, 0.875, 0.3062], ["Si", 0.0, 0.0, 0.2625], ["Si", 0.25, 0.25, 0.2625], ["Si", 0.0, 0.5, 0.2625], ["Si", 0.25, 0.75, 0.2625], ["Si", 0.5, 0.0, 0.2625], ["Si", 0.75, 0.25, 0.2625], ["Si", 0.5, 0.5, 0.2625], ["Si", 0.75, 0.75, 0.2625], ["Si", 0.125, 0.375, 0.2187], ["Si", 0.375, 0.125, 0.2187], ["Si", 0.125, 0.875, 0.2187], ["Si", 0.375, 0.625, 0.2187], ["Si", 0.625, 0.375, 0.2187], ["Si", 0.875, 0.125, 0.2187], ["Si", 0.625, 0.875, 0.2187], ["Si", 0.875, 0.625, 0.2187], ["Si", 0.0, 0.25, 0.175], ["Si", 0.25, 0.0, 0.175], ["Si", 0.0, 0.75, 0.175], ["Si", 0.25, 0.5, 0.175], ["Si", 0.5, 0.25, 0.175], ["Si", 0.75, 0.0, 0.175], ["Si", 0.5, 0.75, 0.175], ["Si", 0.75, 0.5, 0.175], ["Si", 0.125, 0.125, 0.1312], ["Si", 0.375, 0.375, 0.1312], ["Si", 0.125, 0.625, 0.1312], ["Si", 0.375, 0.875, 0.1312], ["Si", 0.625, 0.125, 0.1312], ["Si", 0.875, 0.375, 0.1312], ["Si", 0.625, 0.625, 0.1312], ["Si", 0.875, 0.875, 0.1312], ["Si", 0.9989, 0.0019, 0.0861], ["Si", 0.2479, 0.2517, 0.0864], ["Si", 0.9978, 0.5026, 0.0878], ["Si", 0.2531, 0.7511, 0.0898], ["Si", 0.4938, 0.0061, 0.0883], ["Si", 0.7493, 0.2511, 0.0851], ["Si", 0.5042, 0.499, 0.085], ["Si", 0.7512, 0.7483, 0.0861], ["Si", 0.1263, 0.3838, 0.0444], ["Si", 0.3712, 0.1292, 0.0408], ["Si", 0.129, 0.8719, 0.0459], ["Si", 0.3836, 0.6384, 0.0456], ["Si", 0.626, 0.3751, 0.0371], ["Si", 0.8823, 0.1316, 0.0403], ["Si", 0.6228, 0.8831, 0.0474], ["Si", 0.8773, 0.6222, 0.0402], ["Si", 0.9984, 0.2743, 0.9972], ["Si", 0.2696, 0.9727, 0.0017], ["Si", 0.0301, 0.7315, 0.0006], ["Si", 0.2399, 0.5319, 0.006], ["Si", 0.5084, 0.2334, 0.9935], ["Si", 0.7275, 0.0231, 0.0037], ["Si", 0.4936, 0.7771, 0.9994], ["Si", 0.7814, 0.4721, 0.994], ["Al", 0.7828, 0.8862, 0.7378], ["Sm", 0.5493, 0.4926, 0.5798], ["O", 0.7175, 0.6398, 0.8742], ["O", 0.9052, 0.6062, 0.6005], ["O", 0.881, 0.8772, 0.5624], ["O", 0.6495, 0.8751, 0.8821], ["Al", 0.0228, 0.5232, 0.6934], ["Al", 0.9923, 0.9444, 0.6698], ["O", 0.5168, 0.2154, 0.7205], ["Al", 0.364, 0.2882, 0.8972], ["Al", 0.1791, 0.7648, 0.8348], ["O", 0.7351, 0.5333, 0.9491], ["Sm", 0.7523, 0.6282, 0.6611], ["Al", 0.2098, 0.113, 0.7119], ["O", 0.1339, 0.5391, 0.6496], ["O", 0.0353, 0.4966, 0.7469], ["O", 0.2063, 0.342, 0.5599], ["O", 0.9433, 0.01, 0.4837], ["O", 0.9378, 0.4015, 0.8178], ["Sm", 0.3807, 0.4655, 0.819], ["O", 0.1159, 0.7232, 0.5738], ["O", 0.2708, 0.2533, 0.6914], ["Sm", 0.004, 0.0104, 0.789], ["Sm", 0.7591, 0.9892, 0.5058], ["Al", 0.0411, 0.8718, 0.5771], ["O", 0.6943, 0.7617, 0.72], ["O", 0.3479, 0.7029, 0.9157], ["O", 0.6276, 0.619, 0.4537], ["Al", 0.3647, 0.5436, 0.9199], ["O", 0.7241, 0.2173, 0.4817], ["Sm", 0.5762, 0.0275, 0.9198], ["Sm", 0.683, 0.9789, 0.8219], ["O", 0.0796, 0.1766, 0.745], ["Sm", 0.4488, 0.5591, 0.6914], ["Sm", 0.4948, 0.9504, 0.7059], ["O", 0.0648, 0.5047, 0.4837], ["O", 0.5375, 0.6337, 0.7934], ["O", 0.7121, 0.3611, 0.8733], ["O", 0.3266, 0.015, 0.7308], ["Al", 0.142, 0.1179, 0.9212], ["O", 0.1589, 0.8251, 0.8894], ["Sm", 0.8928, 0.4027, 0.6022], ["O", 0.0108, 0.0435, 0.9028], ["O", 0.0322, 0.8342, 0.6334], ["O", 0.6746, 0.1295, 0.8737], ["O", 0.2965, 0.2813, 0.4792], ["Al", 0.0618, 0.4976, 0.8018], ["Al", 0.6138, 0.2544, 0.8402], ["O", 0.0696, 0.1699, 0.8294], ["O", 0.9753, 0.8023, 0.9584], ["Sm", 0.8244, 0.6602, 0.5375], ["O", 0.2139, 0.9886, 0.952], ["Al", 0.6688, 0.4982, 0.8965], ["O", 0.791, 0.5846, 0.7764], ["Sm", 0.0777, 0.1804, 0.5548], ["O", 0.3316, 0.4794, 0.9699], ["Al", 0.5829, 0.7634, 0.6015], ["O", 0.6403, 0.6729, 0.5595], ["O", 0.3914, 0.4396, 0.7462], ["Sm", 0.3564, 0.0376, 0.8155], ["O", 0.5442, 0.643, 0.6363], ["O", 0.838, 0.1046, 0.8077], ["O", 0.4625, 0.8638, 0.5885], ["O", 0.6058, 0.3122, 0.5501], ["O", 0.1773, 0.9075, 0.8073], ["Sm", 0.2364, 0.3644, 0.6284], ["O", 0.6741, 0.0113, 0.5711], ["O", 0.5718, 0.7502, 0.9566], ["O", 0.7488, 0.9578, 0.9576], ["O", 0.0665, 0.6481, 0.8242], ["Al", 0.6469, 0.1755, 0.7535], ["O", 0.4626, 0.3001, 0.8519], ["O", 0.3592, 0.5768, 0.5623], ["O", 0.7578, 0.2306, 0.7104], ["Al", 0.656, 0.634, 0.7542], ["O", 0.6841, 0.3026, 0.7898], ["Sm", 0.3038, 0.7616, 0.5526], ["O", 0.7113, 0.8211, 0.6299], ["O", 0.1904, 0.4066, 0.8069], ["O", 0.5617, 0.0319, 0.4778], ["Al", 0.7875, 0.9444, 0.6051], ["O", 0.7981, 0.4665, 0.537], ["Al", 0.757, 0.3132, 0.5279], ["Sm", 0.4829, 0.2149, 0.5067], ["Al", 0.4227, 0.7442, 0.779], ["Al", 0.1507, 0.2555, 0.7923], ["O", 0.0814, 0.2253, 0.958], ["Al", 0.0379, 0.6697, 0.6271], ["Sm", 0.8648, 0.6886, 0.8294], ["O", 0.1257, 0.1317, 0.455], ["O", 0.1315, 0.9914, 0.5617], ["Sm", 0.9512, 0.1978, 0.6812], ["O", 0.3197, 0.6873, 0.82], ["O", 0.771, 0.7936, 0.4816], ["O", 0.8993, 0.8189, 0.8799], ["O", 0.8826, 0.3669, 0.4511], ["O", 0.9268, 0.9411, 0.721], ["O", 0.1348, 0.6291, 0.9863], ["O", 0.2668, 0.1634, 0.8901], ["Al", 0.0161, 0.8847, 0.9087], ["O", 0.4612, 0.2453, 0.9435], ["O", 0.6687, 0.0053, 0.7413], ["Sm", 0.2583, 0.4757, 0.5093], ["O", 0.4654, 0.4556, 0.4856], ["O", 0.51, 0.5365, 0.8932], ["O", 0.9483, 0.6592, 0.6796], ["O", 0.2581, 0.697, 0.4875], ["O", 0.5361, 0.0649, 0.6455], ["O", 0.6382, 0.5247, 0.7122], ["Sm", 0.7664, 0.7651, 0.9305], ["Sm", 0.5098, 0.7391, 0.8694], ["O", 0.8813, 0.24, 0.5538], ["O", 0.6158, 0.1225, 0.9872], ["Sm", 0.5994, 0.2646, 0.6584], ["O", 0.707, 0.4251, 0.6269], ["O", 0.303, 0.2106, 0.7795], ["O", 0.0484, 0.2658, 0.6216], ["O", 0.8871, 0.3685, 0.9811], ["O", 0.4077, 0.9332, 0.8884], ["O", 0.1078, 0.0517, 0.675], ["O", 0.4422, 0.4002, 0.6406], ["O", 0.4841, 0.8774, 0.8025], ["O", 0.3784, 0.8741, 0.9818], ["O", 0.8774, 0.0323, 0.6407], ["Sm", 0.8883, 0.2324, 0.856], ["Al", 0.3763, 0.2836, 0.7346], ["O", 0.2944, 0.4332, 0.8877], ["Sm", 0.8262, 0.4025, 0.7546], ["O", 0.9197, 0.4029, 0.6804], ["Al", 0.5151, 0.0226, 0.5907], ["O", 0.3838, 0.8743, 0.4555], ["O", 0.5501, 0.1217, 0.8024], ["Al", 0.2963, 0.8571, 0.92], ["O", 0.4257, 0.117, 0.5594], ["O", 0.8266, 0.8548, 0.7916], ["O", 0.4216, 0.7466, 0.7228]]}, "structure_after_r2scan": {"lattice_angstrom": [[10.88, 0.0, 0.0], [0.0, 10.88, 0.0], [0.0, 0.0, 31.09]], "sites_fractional": [["Si", 0.0241, 0.0333, 0.44], ["Si", 0.2338, 0.2332, 0.4334], ["Si", 0.9785, 0.4771, 0.4391], ["Si", 0.2787, 0.7657, 0.4377], ["Si", 0.4847, 0.9685, 0.4353], ["Si", 0.7728, 0.2683, 0.4324], ["Si", 0.5258, 0.5149, 0.4431], ["Si", 0.7264, 0.7276, 0.4341], ["Si", 0.1238, 0.3773, 0.3933], ["Si", 0.3768, 0.1186, 0.3937], ["Si", 0.1254, 0.8752, 0.399], ["Si", 0.3821, 0.6199, 0.3958], ["Si", 0.6237, 0.3766, 0.3943], ["Si", 0.8795, 0.122, 0.3923], ["Si", 0.6222, 0.8673, 0.3904], ["Si", 0.8752, 0.6208, 0.3945], ["Si", 0.0006, 0.2515, 0.3489], ["Si", 0.2468, 0.9962, 0.3506], ["Si", 0.001, 0.7512, 0.3522], ["Si", 0.2519, 0.5013, 0.3507], ["Si", 0.4997, 0.249, 0.3507], ["Si", 0.7498, 0.9984, 0.3498], ["Si", 0.4967, 0.7442, 0.3483], ["Si", 0.7495, 0.4997, 0.3496], ["Si", 0.125, 0.125, 0.3062], ["Si", 0.375, 0.375, 0.3062], ["Si", 0.125, 0.625, 0.3062], ["Si", 0.375, 0.875, 0.3062], ["Si", 0.625, 0.125, 0.3062], ["Si", 0.875, 0.375, 0.3062], ["Si", 0.625, 0.625, 0.3062], ["Si", 0.875, 0.875, 0.3062], ["Si", 0.0, 0.0, 0.2625], ["Si", 0.25, 0.25, 0.2625], ["Si", 0.0, 0.5, 0.2625], ["Si", 0.25, 0.75, 0.2625], ["Si", 0.5, 0.0, 0.2625], ["Si", 0.75, 0.25, 0.2625], ["Si", 0.5, 0.5, 0.2625], ["Si", 0.75, 0.75, 0.2625], ["Si", 0.125, 0.375, 0.2187], ["Si", 0.375, 0.125, 0.2187], ["Si", 0.125, 0.875, 0.2187], ["Si", 0.375, 0.625, 0.2187], ["Si", 0.625, 0.375, 0.2187], ["Si", 0.875, 0.125, 0.2187], ["Si", 0.625, 0.875, 0.2187], ["Si", 0.875, 0.625, 0.2187], ["Si", 0.0, 0.25, 0.175], ["Si", 0.25, 0.0, 0.175], ["Si", 0.0, 0.75, 0.175], ["Si", 0.25, 0.5, 0.175], ["Si", 0.5, 0.25, 0.175], ["Si", 0.75, 0.0, 0.175], ["Si", 0.5, 0.75, 0.175], ["Si", 0.75, 0.5, 0.175], ["Si", 0.125, 0.125, 0.1312], ["Si", 0.375, 0.375, 0.1312], ["Si", 0.125, 0.625, 0.1312], ["Si", 0.375, 0.875, 0.1312], ["Si", 0.625, 0.125, 0.1312], ["Si", 0.875, 0.375, 0.1312], ["Si", 0.625, 0.625, 0.1312], ["Si", 0.875, 0.875, 0.1312], ["Si", 0.9991, 0.0011, 0.0869], ["Si", 0.2476, 0.2512, 0.0867], ["Si", 0.9975, 0.5026, 0.0876], ["Si", 0.2532, 0.7501, 0.0901], ["Si", 0.4934, 0.0053, 0.0887], ["Si", 0.749, 0.2506, 0.0858], ["Si", 0.5034, 0.4993, 0.0859], ["Si", 0.7509, 0.7478, 0.0864], ["Si", 0.1253, 0.3814, 0.0448], ["Si", 0.3693, 0.1268, 0.041], ["Si", 0.1265, 0.8695, 0.0465], ["Si", 0.3814, 0.6349, 0.0459], ["Si", 0.6249, 0.375, 0.0385], ["Si", 0.8812, 0.1292, 0.0417], ["Si", 0.6208, 0.8802, 0.048], ["Si", 0.8753, 0.6226, 0.0398], ["Si", 0.9957, 0.2708, 0.9989], ["Si", 0.2689, 0.9669, 0.0025], ["Si", 0.0302, 0.7299, 0.0001], ["Si", 0.2374, 0.5287, 0.0061], ["Si", 0.5099, 0.2317, 0.996], ["Si", 0.7269, 0.0207, 0.0054], ["Si", 0.4912, 0.773, 0.0006], ["Si", 0.7805, 0.4681, 0.9951], ["Al", 0.7816, 0.8739, 0.7355], ["Sm", 0.5498, 0.4893, 0.57], ["O", 0.7127, 0.629, 0.8746], ["O", 0.9049, 0.5902, 0.5975], ["O", 0.8813, 0.8728, 0.5597], ["O", 0.6477, 0.8683, 0.8851], ["Al", 0.0257, 0.5124, 0.6916], ["Al", 0.9943, 0.9243, 0.6664], ["O", 0.5151, 0.1961, 0.7186], ["Al", 0.3638, 0.2808, 0.8995], ["Al", 0.1819, 0.7525, 0.835], ["O", 0.7328, 0.5237, 0.9496], ["Sm", 0.7491, 0.6132, 0.6566], ["Al", 0.2124, 0.095, 0.7093], ["O", 0.1362, 0.5247, 0.6468], ["O", 0.0395, 0.4887, 0.7454], ["O", 0.1735, 0.3374, 0.5538], ["O", 0.961, 0.0178, 0.4867], ["O", 0.9363, 0.4081, 0.8193], ["Sm", 0.3897, 0.4454, 0.8157], ["O", 0.1017, 0.6994, 0.5673], ["O", 0.2741, 0.2331, 0.6881], ["Sm", 0.0079, 0.9946, 0.7867], ["Sm", 0.7627, 0.9891, 0.504], ["Al", 0.0378, 0.8504, 0.5735], ["O", 0.6829, 0.7573, 0.7176], ["O", 0.3414, 0.693, 0.9172], ["O", 0.6317, 0.6209, 0.4527], ["Al", 0.3597, 0.5337, 0.9197], ["O", 0.7145, 0.2157, 0.4783], ["Sm", 0.5709, 0.0271, 0.921], ["Sm", 0.6916, 0.9652, 0.8226], ["O", 0.0889, 0.1652, 0.743], ["Sm", 0.4289, 0.5554, 0.6843], ["Sm", 0.4978, 0.9405, 0.7045], ["O", 0.0246, 0.5291, 0.485], ["O", 0.5336, 0.6197, 0.7906], ["O", 0.7126, 0.3545, 0.8725], ["O", 0.3252, 0.0055, 0.7339], ["Al", 0.1398, 0.1098, 0.9237], ["O", 0.1567, 0.8173, 0.8887], ["Sm", 0.8997, 0.3835, 0.5989], ["O", 0.0107, 0.0386, 0.9016], ["O", 0.0407, 0.8172, 0.6296], ["O", 0.6855, 0.1228, 0.8743], ["O", 0.2961, 0.295, 0.4753], ["Al", 0.0666, 0.4903, 0.8004], ["Al", 0.6176, 0.2435, 0.8404], ["O", 0.0811, 0.1593, 0.8273], ["O", 0.9787, 0.7986, 0.957], ["Sm", 0.8463, 0.6406, 0.5293], ["O", 0.2083, 0.9785, 0.9533], ["Al", 0.6656, 0.4877, 0.8974], ["O", 0.7842, 0.5795, 0.7692], ["Sm", 0.0716, 0.1501, 0.5481], ["O", 0.3243, 0.4712, 0.9697], ["Al", 0.5865, 0.7558, 0.5957], ["O", 0.6528, 0.6707, 0.554], ["O", 0.3874, 0.4274, 0.74], ["Sm", 0.3561, 0.0295, 0.8159], ["O", 0.5415, 0.6344, 0.6291], ["O", 0.8434, 0.1058, 0.8062], ["O", 0.4648, 0.8557, 0.5841], ["O", 0.6006, 0.2852, 0.5522], ["O", 0.1819, 0.8922, 0.8069], ["Sm", 0.233, 0.3438, 0.6232], ["O", 0.6704, 0.0042, 0.5695], ["O", 0.5667, 0.7405, 0.958], ["O", 0.7489, 0.9553, 0.9595], ["O", 0.0712, 0.6384, 0.8235], ["Al", 0.6447, 0.166, 0.7529], ["O", 0.4653, 0.2782, 0.8553], ["O", 0.3489, 0.5792, 0.5579], ["O", 0.7557, 0.2202, 0.7104], ["Al", 0.6446, 0.6237, 0.749], ["O", 0.6689, 0.3004, 0.7883], ["Sm", 0.2943, 0.7792, 0.5476], ["O", 0.7091, 0.8133, 0.6271], ["O", 0.1908, 0.3969, 0.8056], ["O", 0.5595, 0.0218, 0.4764], ["Al", 0.7852, 0.9343, 0.6023], ["O", 0.7837, 0.4476, 0.5347], ["Al", 0.7465, 0.2942, 0.5279], ["Sm", 0.4758, 0.2062, 0.5032], ["Al", 0.4196, 0.7335, 0.7783], ["Al", 0.1584, 0.2459, 0.7899], ["O", 0.0732, 0.2173, 0.959], ["Al", 0.0379, 0.6526, 0.6236], ["Sm", 0.8637, 0.6654, 0.8274], ["O", 0.1316, 0.1352, 0.4531], ["O", 0.1468, 0.9527, 0.5561], ["Sm", 0.95, 0.1781, 0.6813], ["O", 0.3213, 0.6753, 0.8204], ["O", 0.7842, 0.7945, 0.4764], ["O", 0.8966, 0.8152, 0.8768], ["O", 0.879, 0.3653, 0.4482], ["O", 0.9232, 0.9296, 0.7165], ["O", 0.1334, 0.6261, 0.9863], ["O", 0.2661, 0.1569, 0.8948], ["Al", 0.0138, 0.8785, 0.9063], ["O", 0.4628, 0.2448, 0.9462], ["O", 0.6738, 0.9971, 0.7408], ["Sm", 0.2372, 0.4855, 0.5078], ["O", 0.4784, 0.4573, 0.4882], ["O", 0.5073, 0.5227, 0.8951], ["O", 0.9528, 0.6475, 0.6765], ["O", 0.2418, 0.6993, 0.4824], ["O", 0.5284, 0.0551, 0.6419], ["O", 0.6218, 0.5174, 0.7069], ["Sm", 0.7668, 0.7562, 0.9325], ["Sm", 0.5067, 0.7287, 0.8693], ["O", 0.8706, 0.2127, 0.5498], ["O", 0.6182, 0.1228, 0.9897], ["Sm", 0.5943, 0.2582, 0.6537], ["O", 0.7106, 0.4146, 0.6239], ["O", 0.3141, 0.2129, 0.7798], ["O", 0.0467, 0.2331, 0.618], ["O", 0.8863, 0.3655, 0.9822], ["O", 0.4023, 0.9243, 0.8888], ["O", 0.1135, 0.026, 0.6739], ["O", 0.4376, 0.389, 0.6335], ["O", 0.4868, 0.8635, 0.8024], ["O", 0.3776, 0.87, 0.9827], ["O", 0.8824, 0.0144, 0.6368], ["Sm", 0.8981, 0.2225, 0.8598], ["Al", 0.3773, 0.2703, 0.7311], ["O", 0.2935, 0.4226, 0.8869], ["Sm", 0.8276, 0.3894, 0.7541], ["O", 0.9261, 0.3898, 0.678], ["Al", 0.5099, 0.0143, 0.5875], ["O", 0.3793, 0.8723, 0.454], ["O", 0.5567, 0.1103, 0.8027], ["Al", 0.2919, 0.8479, 0.9203], ["O", 0.4102, 0.1019, 0.5565], ["O", 0.8346, 0.8422, 0.7882], ["O", 0.4125, 0.7387, 0.7223]]}, "definitions": "The barrier for holes is the channel's valence edge less the insulator's, and that for electrons is the insulator's conduction edge less the channel's. By our own rule, the glass's valence edge passes over one filled level for every 20 anions, which in oxides usually puts it 0.2 to 0.7 eV under the highest, and with nitrogen can put it further. Its conduction edge passes over up to as many empty levels that are spread over fewer than ten atoms.", "run_times": ["r²SCAN and HSE06 on the channel's crystal in our DFT code (8 atoms): 26 s on 16 vCPUs (Intel Xeon).", "melt, quench and vibrations of the glass with PET-MAD, 6 runs (105 atoms): 2,243 to 2,611 s each on 4 vCPUs (AMD EPYC).", "r²SCAN relaxation of the glass in our DFT code, 6 runs (105 atoms): 200 to 678 s each on 16 vCPUs (AMD EPYC, Intel Xeon).", "levels of the glass in our DFT code, once with HSE06 and twice with dielectric-dependent PBE0, 6 runs (105 atoms): 163 to 250 s each on 16 vCPUs (AMD EPYC).", "melt and quench of the insulator on the channel with PET-MAD, 10 runs (224 atoms): 530 to 1,203 s each on 16 vCPUs (AMD EPYC, Intel Xeon).", "r²SCAN relaxation of the stack in our DFT code, 10 runs (224 atoms): 123 to 314 s each on 16 vCPUs (AMD EPYC, Intel Xeon)."]}